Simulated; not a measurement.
{"formula": "Ca3Cd2In", "space_group": "Cmmm", "property": "plasma frequency and Fermi velocity", "method": {"name": "r²SCAN", "program": "The DFT code and BoltzTraP2 26.3.1", "known_error": "In our tests on 28 metals, its plasma frequencies missed the measured ones by 13% in the median and were mostly too high, most of all in the magnets Fe and FeSn, at 1.7 and 2.6 times the measured."}, "notes": ["BoltzTraP2 interpolated the bands from 1398 irreducible k-points. The sums over the Fermi surface are at 300 K, without spin–orbit coupling. The plasma frequency is Drude's, unscreened. All electrons are taken to have one mean free path λ, which isn't calculated. Correlations that make electrons heavier are left out."], "structure": {"cell": {"a": 5.395, "b": 16.205, "c": 3.837}, "sites": [["Ca", "2a", 0, 0, 0], ["Ca", "4i", 0, 0.3325, 0], ["Cd", "4j", 0, 0.1657, 0.5], ["In", "2c", 0.5, 0, 0.5]], "relaxed_in": "r²SCAN", "starting_structure": "a calculated one from the Alexandria database"}, "values": {"plasma_frequency_eV": 5.66, "rms_fermi_velocity_1e5_m_per_s": 7.91, "resistivity_times_mean_free_path_1e-16_ohm_m2": 12.9, "lowest_plasma_frequency_eV": 5.56, "highest_plasma_frequency_eV": 5.74, "resistivity_times_mean_free_path_along_best_axis_1e-16_ohm_m2": 12.2, "resistivity_times_mean_free_path_along_worst_axis_1e-16_ohm_m2": 13.3}, "ground_state": {"method": "r²SCAN", "program": "dft", "energy_above_hull_meV_per_atom": 4, "magnetic_order": "none"}, "notes_on_the_results": {"notes": ["The plasma frequency is 5.74 eV along c, 5.67 along b and 5.56 along a, with a root mean square of 5.66. On their own k-mesh, these sums have 0.55 states per eV and atom at the Fermi level.", "The resistivity times λ is 12.2 × 10⁻¹⁶ Ω m² along c, 13.2 along a and 13.3 along b, with a harmonic mean of 12.9."]}, "run_times": {"this_property": ["r²SCAN single point with band energies (6 atoms, 280 k-points, bands at 85 k-points): 21 s on 4 vCPUs (Intel Xeon).", "r²SCAN single point with band energies, 6 runs (6 atoms, 280 k-points): from 5 s (bands at 320 k-points) to 21 s (bands at 1,398 k-points) on 16 vCPUs, summing to 78 s.", "BoltzTraP2, band interpolation and Boltzmann transport, 4 runs (6 atoms, 5 bands): from 10 s (85 irreducible k-points) to 25 s (1,398 irreducible k-points) on 4 vCPUs (AMD EPYC), summing to 60 s.", "Together these used 26 vCPU-minutes."]}}